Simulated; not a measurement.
{"formula": "Mg2Ir3Ge", "space_group": "R-3m", "property": "Mössbauer parameters", "of": {"nucleus": "193Ir"}, "method": {"name": "r²SCAN", "program": "dft", "known_error": "These runs use's own PAW data, which differ from the ground state's."}, "notes": ["Spin–orbit coupling is left out, which can move the gradients at and beside Ir. In our tests it moved some heavy elements' by next to nothing, and Bi's in Bi₂Se₃ by over half."], "structure": {"cell": {"a": 5.374, "c": 11.55}, "sites": [["Mg", "6c", 0, 0, 0.3755], ["Ir", "9d", 0.5, 0, 0.5], ["Ge", "3a", 0, 0, 0]], "relaxed_in": "r²SCAN", "starting_structure": "a calculated one from the Alexandria database"}, "values": {"sites": {"Ir": {"isomer_shift_mm_per_s": 0.17, "quadrupole_splitting_mm_per_s": -4.04, "Vzz_1e21_V_per_m2": -26.2, "asymmetry": 0.07, "Vzz_axis": "at 44° to its shortest bond (to Ge)"}}}, "ground_state": {"method": "r²SCAN", "program": "dft", "energy_above_hull_meV_per_atom": 75, "magnetic_order": "none"}, "notes_on_the_results": {"notes": ["The parameters are for atoms at rest. Velocities are for the γ ray of 73 keV. The splitting has the sign of eQVzz, for the ground level's tabulated quadrupole moment Q of +751 mb (Stone, IAEA, INDC(NDS)-0833, 2021).", "By Löwdin's projections in the DFT code, Ir's d orbitals hold 8.28 electrons, and dxy + dx²−y² − (dxz + dyz)/2 − dz² is +0.33, with z along the axis of Vzz. These counts move charge from anions to cations, so they compare only between sites with like neighbours, and to about 0.03 electron. A positive imbalance makes Vzz more positive, but uneven p orbitals, which aren't counted, often outweigh it.", "The isomer shift is against Ir metal, from the density at the nucleus by a straight line that is fitted to the measured shifts of 7 sites. So few sites make the known error itself unsure, and five of them are complex ions, which we calculated in salts of our own choice.", "The remaining notes are on the crystal's structure and ground state.", "The crystal lies 75 meV per atom above another structure of this formula, one from our own calculations in space group P-3m1."]}, "run_times": {"this_property": ["r²SCAN single point with electric field gradients (6 atoms, 17×17×17 k-mesh): 25 s on 4 vCPUs (AMD EPYC).", "r²SCAN single point with electric field gradients on a coarser k-mesh as a check (6 atoms, 13×13×13 k-mesh): 31 s on 4 vCPUs (Intel Xeon).", "r²SCAN single point (6 atoms, 10×10×10 k-mesh, spin-polarised): 73 s on 4 vCPUs (AMD EPYC).", "Together these used 8.6 vCPU-minutes."]}}